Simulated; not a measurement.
{"formula": "Ni6In2AlSn3", "space_group": "Pmm2", "property": "relaxed structure and formation energy", "method": {"name": "r²SCAN", "program": "dft", "known_error": "On alloys and other crystals with few anions or none in our tests, it missed measured formation enthalpies by 0.05 eV per atom and volumes by 1.5% on average. Its competing phases and elements may have used any of our builds. Put on one zero, their energies agreed within 0.13 meV per atom in nine of ten, but about one magnetic run in fifty ended in another state."}, "notes": ["A learned potential took the relaxation's first steps, and DFT finished it. No distortion of lower symmetry was looked for, except any that an order of spins or orbitals brings, so the crystal may be unstable against one.", "The values with spin–orbit coupling rest on a further run, with no atom moved. All the others leave it out.", "The hull is built from a list of measured and predicted phases of these elements, in the same method. Most of those were relaxed by a learned potential and then loosely by DFT, which in a few left the potential's cell as it was.", "In our tests the cohesive energies of 22 transition metals missed by 0.4 eV per atom on average, and a compound carries its elements' errors in proportion.", "The states at the Fermi level are averaged over about 0.1 eV.", "A label such as Ni1 counts that element's sites, in the structure's order.", "Our list of phases has no other structure of this formula, so none was compared.", "r²SCAN puts grey tin, the reference for Sn, about 0.1 eV per atom too far below white tin, the metal (against the real difference in Mehl et al., arXiv:2010.07168). So a metal's formation energy can be about 0.1 eV too high for each Sn atom, as our fit to measured intermetallics also finds, with a wide scatter. That changes its energy above the hull only where elemental Sn is a competing phase."], "values": {"formation_energy_eV_per_atom": -0.252, "energy_above_hull_meV_per_atom": 58, "cohesive_energy_eV_per_atom": 4.09, "band_gap_eV": 0.0, "states_at_fermi_level_per_eV_per_atom": 0.5, "unenhanced_sommerfeld_coefficient_mJ_per_K2_per_mol_of_atoms": 1.18, "density_g_per_cm3": 8.13, "volume_Å3_per_atom": 16.43, "magnetic_order": "none", "formation_energy_with_spin_orbit_eV_per_atom": -0.252, "band_gap_with_spin_orbit_eV": 0.0, "states_at_fermi_level_with_spin_orbit_per_eV_per_atom": 0.5, "dimensions_of_bonding": 3, "is_polar": true, "nearest_neighbours_Å": {"Ni–Ni": 2.48, "Ni–Al": 2.57, "Ni–Sn": 2.57, "Ni–In": 2.6}, "neighbours": {"Ni1": "4 Ni (2 at 2.48 and 2 at 2.64 Å), 2 Al at 2.57 Å, 2 Sn at 2.58 Å and 2 In at 2.60 Å", "Ni2": "4 Sn (2 at 2.58 and 2 at 2.63 Å), 4 Ni (2 at 2.58 and 2 at 2.62 Å) and 2 In at 2.62 Å", "Ni3": "4 Ni at 2.48 to 2.65 Å, 2 Al at 2.58 Å and 4 Sn (1 at 2.59 and 3 at 2.60 Å)", "Ni4": "4 Ni at 2.56 to 2.64 Å, 2 Sn at 2.57 Å and 4 In (2 at 2.61 and 2 at 2.63 Å)", "In1": "6 Ni (2 at 2.60 and 4 at 2.63 Å), 1 Al at 2.91 Å and 2 In at 3.03 Å", "In2": "6 Ni (4 at 2.61 and 2 at 2.62 Å), 2 In at 3.03 Å and 1 Sn at 3.06 Å", "Al": "6 Ni (2 at 2.57 and 4 at 2.58 Å), 1 In at 2.91 Å and 2 Sn at 2.93 Å", "Sn1 and Sn2": "6 Ni at 2.57 to 2.60 Å", "Sn3": "6 Ni (4 at 2.60 and 2 at 2.63 Å), 2 Al at 2.93 Å and 1 In at 3.06 Å"}, "shortest_distances_of_other_pairs_Å": {"Sn–Sn": 3.61}, "lowest_mixture_of_other_formulas": [{"formula": "Ni2InSn", "space_group": "Pmm2", "share_of_atoms": 0.6, "formation_energy_eV_per_atom": -0.242, "structure_is_from": "our own calculations"}, {"formula": "Ni6Sn5", "space_group": "C2/c", "share_of_atoms": 0.183, "formation_energy_eV_per_atom": -0.226, "structure_is_from": "our own calculations"}, {"formula": "NiAl", "space_group": "Pm-3m", "share_of_atoms": 0.167, "formation_energy_eV_per_atom": -0.676, "structure_is_from": "the Materials Project"}, {"formula": "NiInSn", "space_group": "F-43m", "share_of_atoms": 0.05, "formation_energy_eV_per_atom": -0.198, "structure_is_from": "OQMD"}], "energy_above_that_mixture_meV_per_atom": 58}, "structure": {"cell": {"a": 4.273, "b": 5.152, "c": 8.955}, "sites": [["Ni", "1a", 0, 0, 0], ["Ni", "1b", 0, 0.5, 0.4872], ["Ni", "2g", 0, 0.243, 0.2397], ["Ni", "2g", 0, 0.2489, 0.742], ["In", "1c", 0.5, 0, 0.8353], ["In", "1d", 0.5, 0.5, 0.657], ["Al", "1c", 0.5, 0, 0.1599], ["Sn", "1a", 0, 0, 0.4934], ["Sn", "1b", 0, 0.5, 0.9902], ["Sn", "1d", 0.5, 0.5, 0.3156]], "relaxed_in": "r²SCAN", "before_relaxation": {"source": "a calculated one, made by putting other elements into a structure from the Materials Project or the Crystallography Open Database and relaxing it with the learned potential PET-OMat", "space_group": "Pmm2", "cell": {"a": 4.305, "b": 5.203, "c": 9.047}, "sites": [["Ni", "1a", 0, 0, 0], ["Ni", "1b", 0, 0.5, 0.4868], ["Ni", "2g", 0, 0.2425, 0.2389], ["Ni", "2g", 0, 0.2486, 0.7414], ["In", "1c", 0.5, 0, 0.8364], ["In", "1d", 0.5, 0.5, 0.655], ["Al", "1c", 0.5, 0, 0.16], ["Sn", "1a", 0, 0, 0.4922], ["Sn", "1b", 0, 0.5, 0.9897], ["Sn", "1d", 0.5, 0.5, 0.3132]]}}, "notes_on_the_results": {"notes": ["The formation energy is relative to ferromagnetic fcc Ni, tetragonal In, fcc Al and grey Sn.", "No lower state came from starting with parallel or opposed spins. The first, coarse run had moments, which died in the relaxation."]}, "run_times": {"relaxation_and_ground_state": ["The learned potential PET-OMat, first guess at the structure, which DFT may not use (12 atoms): 12 s on 4 vCPUs (Intel Xeon).", "r²SCAN single point, 12 runs (12 atoms): from 24 s (180 k-points, light settings) to 60 s (448 k-points) on 4 vCPUs (AMD EPYC), summing to 7.5 min.", "r²SCAN single point, 3 runs (spin-polarised, light settings): from 17 s (12 atoms, 180 k-points) to 23 s (24 atoms, 90 k-points) on 16 vCPUs (AMD EPYC), summing to 58 s.", "r²SCAN relaxation, 2 runs (12 atoms, 180 k-points, spin-polarised, 5 steps): 25 to 26 s each on 16 vCPUs (AMD EPYC).", "r²SCAN single point with band energies (12 atoms, 252 k-points, bands at 210 k-points): 33 s on 16 vCPUs (AMD EPYC).", "r²SCAN single point with density of states (12 atoms, 108 k-points, 864-point k-mesh for the density of states): 18 s on 16 vCPUs (AMD EPYC).", "r²SCAN+SOC single point with density of states (12 atoms, 108 k-points, 864-point k-mesh for the density of states): 62 s on 16 vCPUs (AMD EPYC).", "Together these used 90 vCPU-minutes."]}}